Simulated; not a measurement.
{"formula": "Sc8Co2Bi", "space_group": "C2/m", "property": "electric field gradients and quadrupole couplings", "method": {"name": "r²SCAN", "program": "dft", "known_error": "In our tests on 74 crystals, none a known magnet or with a U, 83 quadrupole couplings lay typically 10% from the measured ones, but small ones can be far off, and in four salts with nearly degenerate d orbitals Fe's Mössbauer splittings were mostly 1.6 to 3 times too large."}, "notes": ["The gradients are for atoms at rest. Vzz is the tensor's principal value of largest size. A coupling is the size of eQVzz/h, for the isotope's tabulated quadrupole moment Q (Stone, IAEA, INDC(NDS)-0833, 2021, and for Bi arXiv:2503.19488). A site's number counts its element's sites in the structure's order. The gradients are calculated with harder PAW data than usual, which can change the gradients at elements other than Bi by about a tenth.", "Spin–orbit coupling is left out, which can move the gradients at and beside Bi. In our tests it moved some heavy elements' by next to nothing, and Bi's in Bi₂Se₃ by over half.", "The gradients are those of the magnetic state, whose order, uneven filling of the orbitals or slight distortion can give a site a gradient or an asymmetry that the structure's symmetry forbids. Where it makes a site's atoms differ, the largest is given. An NQR line leaves out the hyperfine field of that order, which would split it.", "The remaining notes are on the crystal's structure and ground state.", "r²SCAN puts the magnetic metals Cr, Fe and Co too low in energy beside many of their compounds, so one that has been made can seem unstable, most of all where that element is among its competing phases.", "r²SCAN can give a metal moments that are too large, or that the real one lacks, and can choose the wrong order."], "caution": "Some of these results are doubtful; see the notes after them.", "values": {"sites": {"Sc1": {"Vzz_1e21_V_per_m2": -5.02, "asymmetry": 0.47, "isotope": "45Sc", "quadrupole_coupling_size_MHz": 26.7, "highest_NQR_line_MHz": 5.59}, "Sc2": {"Vzz_1e21_V_per_m2": -3.27, "asymmetry": 0.76, "isotope": "45Sc", "quadrupole_coupling_size_MHz": 17.4, "highest_NQR_line_MHz": 3.5}, "Sc3": {"Vzz_1e21_V_per_m2": -5.69, "asymmetry": 0.51, "isotope": "45Sc", "quadrupole_coupling_size_MHz": 30.3, "highest_NQR_line_MHz": 6.31}, "Co": {"Vzz_1e21_V_per_m2": 4.22, "asymmetry": 0.73, "isotope": "59Co", "quadrupole_coupling_size_MHz": 42.8, "highest_NQR_line_MHz": 8.65}, "Bi": {"Vzz_1e21_V_per_m2": 24.2, "asymmetry": 0.29, "Vzz_axis": "at 90° to its shortest bond (to Sc)", "isotope": "209Bi", "quadrupole_coupling_size_MHz": 247, "highest_NQR_line_MHz": 41.0}}}, "structure": {"cell": {"a": 8.201, "b": 12.343, "c": 4.886, "beta": 103.13}, "sites": [["Sc", "4g", 0, 0.2535, 0], ["Sc", "4i", 0.394, 0, 0.2041], ["Sc", "8j", 0.2022, 0.1338, 0.5807], ["Co", "4h", 0, 0.31, 0.5], ["Bi", "2a", 0, 0, 0]], "relaxed_in": "r²SCAN", "starting_structure": "a calculated one from the Alexandria database"}, "ground_state": {"method": "r²SCAN", "program": "dft", "energy_above_hull_meV_per_atom": 98, "magnetic_order": "antiferromagnetic"}, "notes_on_the_results": {"notes": ["By Löwdin's projections, Bi's p orbital along the axis of Vzz holds 1.34 electrons, and the two across it 1.39 each on average. These counts move charge from anions to cations, so they compare only between sites with like neighbours, and to about 0.03 electron. In our tests an imbalance of under 0.2 electron followed the gradient poorly.", "At Sc1, Sc2, Sc3 and Co, a coarser mesh of k-points may change the gradient by up to a quarter, or by 0.04 × 10²¹ V/m² where it is small."]}, "run_times": {"this_property": ["r²SCAN single point with electric field gradients (22 atoms, 416 k-points, spin-polarised, 800 eV cutoff): 5.0 min on 32 vCPUs (AMD EPYC).", "r²SCAN single point with electric field gradients (22 atoms, 180 k-points, spin-polarised, 800 eV cutoff): 6.3 min on 16 vCPUs (AMD EPYC).", "r²SCAN single point (22 atoms, 180 k-points, spin-polarised): 2.2 min on 16 vCPUs (AMD EPYC).", "Together these used 5.0 vCPU-hours."]}}